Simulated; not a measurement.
{"formula": "Li4Al3Ge3O12Cl", "space_group": "P-43n", "property": "infrared spectrum", "method": {"name": "r²SCAN, from the harmonic vibrations at Γ and the Born charges", "program": "dft", "known_error": "In our tests of r²SCAN on 200 measured infrared and Raman lines of 41 crystals, half of the frequencies were within 1.6% and nine in ten within 7%, soft ones worst, but no intensity was compared with a measurement."}, "notes": ["By symmetry, the optical modes are 4A1 + 10E, seen in Raman spectra alone; 18T2, seen in both Raman and infrared spectra; and 6A2 + 17T1, seen in neither.", "Only a few kinds of bond are examined in naming a mode's motion, so it may also stretch others.", "The lines are at their harmonic, transverse frequencies. Stability away from Γ wasn't calculated. Intensities are areas, averaged over directions and for a mole of the formula as it's written. A relative one has the largest as 100, and is null where symmetry forbids the line. Only the main shares of the kinetic energy are given.", "The remaining notes are on the crystal's structure and ground state.", "The gap in r²SCAN is typically 20 to 30% too narrow, by our tests."], "structure": {"cell": {"a": 8.591}, "sites": [["Li", "8e", 0.1717, 0.1717, 0.1717], ["Al", "6c", 0.25, 0.5, 0], ["Ge", "6d", 0.25, 0, 0.5], ["O", "24i", 0.1002, 0.3634, 0.6371], ["Cl", "2a", 0, 0, 0]], "relaxed_in": "r²SCAN", "starting_structure": "a calculated one from the Materials Project"}, "values": {"infrared_active_lines": 18, "strongest_line_cm-1": 815, "its_intensity_km_per_mol": 5266, "total_intensity_km_per_mol": 12062, "highest_polar_longitudinal_frequency_cm-1": 908, "lines": [{"frequency_cm-1": 102, "symmetry": "T1", "relative_intensity": null, "raman_active": false, "kinetic_energy": "Cl 93%"}, {"frequency_cm-1": 104, "symmetry": "T2", "relative_intensity": 0, "raman_active": true, "kinetic_energy": "Ge 45%, O 40%"}, {"frequency_cm-1": 110, "symmetry": "T2", "relative_intensity": 2, "raman_active": true, "kinetic_energy": "Cl 92%"}, {"frequency_cm-1": 123, "symmetry": "T1", "relative_intensity": null, "raman_active": false, "kinetic_energy": "Ge 53%, O 39%"}, {"frequency_cm-1": 129, "symmetry": "A2", "relative_intensity": null, "raman_active": false, "kinetic_energy": "Ge 63%, Al 18%, O 18%"}, {"frequency_cm-1": 151, "symmetry": "E", "relative_intensity": null, "raman_active": true, "kinetic_energy": "Ge 47%, O 42%"}, {"frequency_cm-1": 152, "symmetry": "T2", "relative_intensity": 0, "raman_active": true, "kinetic_energy": "Ge 58%, O 31%"}, {"frequency_cm-1": 156, "symmetry": "T1", "relative_intensity": null, "raman_active": false, "kinetic_energy": "O 65%, Al 16%"}, {"frequency_cm-1": 167, "symmetry": "T1", "relative_intensity": null, "raman_active": false, "kinetic_energy": "Ge 49%, O 39%"}, {"frequency_cm-1": 174, "symmetry": "T2", "relative_intensity": 0, "raman_active": true, "kinetic_energy": "O 75%"}, {"frequency_cm-1": 206, "symmetry": "T1", "relative_intensity": null, "raman_active": false, "kinetic_energy": "O 53%, Li 27%, Al 17%"}, {"frequency_cm-1": 232, "symmetry": "T1", "relative_intensity": null, "raman_active": false, "kinetic_energy": "O 80%"}, {"frequency_cm-1": 246, "symmetry": "T2", "relative_intensity": 0, "raman_active": true, "kinetic_energy": "Li 64%, O 21%"}, {"frequency_cm-1": 249, "symmetry": "E", "relative_intensity": null, "raman_active": true, "kinetic_energy": "O 74%"}, {"frequency_cm-1": 262, "symmetry": "A1", "relative_intensity": null, "raman_active": true, "kinetic_energy": "O 76%, Li 24%"}, {"frequency_cm-1": 265, "symmetry": "T2", "relative_intensity": 7, "raman_active": true, "kinetic_energy": "O 65%, Li 19%"}, {"frequency_cm-1": 271, "symmetry": "T1", "relative_intensity": null, "raman_active": false, "kinetic_energy": "O 56%, Li 16%, Ge 16%"}, {"frequency_cm-1": 272, "symmetry": "A2", "relative_intensity": null, "raman_active": false, "kinetic_energy": "O 59%, Li 28%"}, {"frequency_cm-1": 277, "symmetry": "T2", "relative_intensity": 11, "raman_active": true, "kinetic_energy": "O 78%"}, {"frequency_cm-1": 295, "symmetry": "T1", "relative_intensity": null, "raman_active": false, "kinetic_energy": "Li 47%, O 41%"}, {"frequency_cm-1": 310, "symmetry": "T1", "relative_intensity": null, "raman_active": false, "kinetic_energy": "Li 46%, O 39%"}, {"frequency_cm-1": 317, "symmetry": "T2", "relative_intensity": 6, "raman_active": true, "kinetic_energy": "Li 38%, O 29%, Al 20%"}, {"frequency_cm-1": 321, "symmetry": "E", "relative_intensity": null, "raman_active": true, "kinetic_energy": "Li 53%, O 39%"}, {"frequency_cm-1": 339, "symmetry": "E", "relative_intensity": null, "raman_active": true, "kinetic_energy": "O 45%, Li 43%"}, {"frequency_cm-1": 348, "symmetry": "A1", "relative_intensity": null, "raman_active": true, "kinetic_energy": "Li 72%, O 28%"}, {"frequency_cm-1": 349, "symmetry": "T2", "relative_intensity": 0, "raman_active": true, "kinetic_energy": "Li 44%, O 24%, Al 20%"}, {"frequency_cm-1": 364, "symmetry": "T2", "relative_intensity": 28, "raman_active": true, "kinetic_energy": "O 40%, Li 23%, Ge 21%"}, {"frequency_cm-1": 391, "symmetry": "A2", "relative_intensity": null, "raman_active": false, "kinetic_energy": "Li 71%, O 21%"}, {"frequency_cm-1": 392, "symmetry": "E", "relative_intensity": null, "raman_active": true, "kinetic_energy": "Li 68%, O 24%"}, {"frequency_cm-1": 397, "symmetry": "T1", "relative_intensity": null, "raman_active": false, "kinetic_energy": "Li 76%"}, {"frequency_cm-1": 404, "symmetry": "T2", "relative_intensity": 7, "raman_active": true, "kinetic_energy": "O 33%, Al 32%, Li 30%"}, {"frequency_cm-1": 414, "symmetry": "T2", "relative_intensity": 12, "raman_active": true, "kinetic_energy": "Li 59%, O 24%"}, {"frequency_cm-1": 420, "symmetry": "T1", "relative_intensity": null, "raman_active": false, "kinetic_energy": "Li 61%, O 27%"}, {"frequency_cm-1": 468, "symmetry": "E", "relative_intensity": null, "raman_active": true, "kinetic_energy": "O 53%, Li 24%, Al 16%"}, {"frequency_cm-1": 472, "symmetry": "A2", "relative_intensity": null, "raman_active": false, "kinetic_energy": "O 68%, Al 20%"}, {"frequency_cm-1": 542, "symmetry": "A1", "relative_intensity": null, "raman_active": true, "kinetic_energy": "O 96%"}, {"frequency_cm-1": 549, "symmetry": "T1", "relative_intensity": null, "raman_active": false, "kinetic_energy": "O 82%"}, {"frequency_cm-1": 550, "symmetry": "E", "relative_intensity": null, "raman_active": true, "kinetic_energy": "O 88%"}, {"frequency_cm-1": 608, "symmetry": "E", "relative_intensity": null, "raman_active": true, "kinetic_energy": "O 67%, Al 27%"}, {"frequency_cm-1": 619, "symmetry": "T1", "relative_intensity": null, "raman_active": false, "kinetic_energy": "O 62%, Al 34%"}, {"frequency_cm-1": 632, "symmetry": "T2", "relative_intensity": 0, "raman_active": true, "kinetic_energy": "O 57%, Al 28%, Ge 15%"}, {"frequency_cm-1": 662, "symmetry": "T2", "relative_intensity": 35, "raman_active": true, "kinetic_energy": "O 50%, Al 35%, Ge 15%"}, {"frequency_cm-1": 675, "symmetry": "A2", "relative_intensity": null, "raman_active": false, "kinetic_energy": "O 55%, Al 30%"}, {"frequency_cm-1": 688, "symmetry": "T2", "relative_intensity": 14, "raman_active": true, "kinetic_energy": "O 55%, Al 31%"}, {"frequency_cm-1": 690, "symmetry": "T1", "relative_intensity": null, "raman_active": false, "kinetic_energy": "O 57%, Al 29%"}, {"frequency_cm-1": 790, "symmetry": "A2", "relative_intensity": null, "raman_active": false, "kinetic_energy": "O 78%, Al 15%", "motion": "stretches Al–O and Ge–O"}, {"frequency_cm-1": 808, "symmetry": "T2", "relative_intensity": 7, "raman_active": true, "kinetic_energy": "O 80%", "motion": "stretches Al–O and Ge–O"}, {"frequency_cm-1": 815, "symmetry": "T2", "relative_intensity": 100, "raman_active": true, "kinetic_energy": "O 80%", "motion": "stretches Al–O and Ge–O"}, {"frequency_cm-1": 824, "symmetry": "T1", "relative_intensity": null, "raman_active": false, "kinetic_energy": "O 80%", "motion": "stretches Al–O and Ge–O"}, {"frequency_cm-1": 825, "symmetry": "T2", "relative_intensity": 0, "raman_active": true, "kinetic_energy": "O 80%", "motion": "stretches Al–O and Ge–O"}, {"frequency_cm-1": 847, "symmetry": "A1", "relative_intensity": null, "raman_active": true, "kinetic_energy": "O 100%", "motion": "stretches Ge–O"}, {"frequency_cm-1": 860, "symmetry": "E", "relative_intensity": null, "raman_active": true, "kinetic_energy": "O 90%", "motion": "stretches Ge–O"}, {"frequency_cm-1": 869, "symmetry": "T1", "relative_intensity": null, "raman_active": false, "kinetic_energy": "O 88%", "motion": "stretches Ge–O"}, {"frequency_cm-1": 902, "symmetry": "E", "relative_intensity": null, "raman_active": true, "kinetic_energy": "O 78%, Al 19%", "motion": "stretches Al–O and Ge–O"}, {"frequency_cm-1": 908, "symmetry": "T1", "relative_intensity": null, "raman_active": false, "kinetic_energy": "O 79%, Al 20%", "motion": "stretches Al–O and Ge–O"}]}, "ground_state": {"method": "r²SCAN", "program": "dft", "energy_above_hull_meV_per_atom": 12, "magnetic_order": "none"}, "notes_on_the_results": {"notes": ["The Born charges, as means over directions and each element's atoms, are 1.07 for Li, 2.57 for Al, 3.04 for Ge, −1.67 for O and −1.06 for Cl. A line's dipole needn't follow from the mean Born charges, since their principal values run from −2.38 to −1.15 for O. A flat surface's strongest phonon polariton, at which the permittivity is −1, lies at 878 cm⁻¹."]}, "run_times": {"this_property": ["r²SCAN DFPT Γ-point phonons, permittivity and Born charges with their ground state (46 atoms, 3×3×3 k-mesh, further k-points of its own for the field's response): 88 s on 16 vCPUs (AMD EPYC)."]}}